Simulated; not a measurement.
{"title": "A matched pair for the selective deposition of Ru: Ru(EtCp)₂, with AcOH as the inhibitor, on Cu(111) and on SiOCH", "precursor": "Ru(EtCp)₂ [bis(ethylcyclopentadienyl)ruthenium]", "inhibitor": "AcOH [acetic acid]", "co-reactant": "H₂ [hydrogen]", "series": ["Selective deposition: Ru(EtCp)₂ [bis(ethylcyclopentadienyl)ruthenium], after AcOH [acetic acid], on two surfaces. The first is each member in turn, and the second is methylated amorphous SiO₂ (a model of SiOCH), with 2.8 Si–CH₃ and 1.4 OH per nm²", "Selective deposition: each precursor, after AcOH [acetic acid], on two surfaces. The first is bare Cu(111), and the second is methylated amorphous SiO₂ (a model of SiOCH), with 2.8 Si–CH₃ and 1.4 OH per nm²", "Selective deposition: Ru(EtCp)₂ [bis(ethylcyclopentadienyl)ruthenium], after each inhibitor, on two surfaces. The first is bare Cu(111), and the second is methylated amorphous SiO₂ (a model of SiOCH), with 2.8 Si–CH₃ and 1.4 OH per nm²"], "method": "Plane-wave PAW DFT, on periodic slabs. Learned potentials quenched any glass and proposed the poses and paths, and r²SCAN+rVV10 refined the lowest, so it gives the structures, bond lengths and charges. The other functionals' energies are single points on those structures, with hybrids only where the slab has a gap. A lower pose or path may exist, and only a few sorts of first reaction were searched. On a layer those were up to three sorts at what is left of the surface, and one attack on the inhibitor.", "known_errors": "Such calculations failed our test of whether they predict a measured selectivity. A kinetic rule, which we fixed beforehand, turned their energies into a call of growth on one surface, on the other, or with no selectivity. It was right for 22 of 50 published cases (44%), where always saying “no selectivity” is right for 25. Of the 25 selective cases it got 6 and had 3 backwards, and it called 9 of the other 25 selective. Where all the functionals agreed it was right for 19 of 38. On 24 further cases it got 11, as does that same guess. This tests the slabs, the energies and that rule together, and says nothing of any one energy's accuracy. The simpler comparisons of rates that are given here weren't tested themselves, and neither they nor the methods' agreement should be read as a forecast of whether or where a film grows. Each surface is one small, ideal patch, which is taken to stay as it is. A rate is that of the most reactive site that was found, however scarce, so a face with few such sites can seem as reactive as one with many. Steps, grain boundaries, dirt, later reactions, the precursor's decomposition in the gas and the growth of nuclei are left out, so a ratio of first steps' rates isn't a film's selectivity. This method's transition states missed our check against measurements: r²SCAN+rVV10 put 18 of 19, mostly of small molecules on silicon and metals, lower against the gas than experiments do, and was off by 0.38 eV on average (76% of their mean size, or 3.7 decades in a rate at 250 °C), and rev-vdW-DF2 by 0.30 eV (59%). A second check judged r²SCAN+rVV10's mean errors by pass marks that we fixed beforehand. Its measurements are mostly of small molecules, and its desorptions mostly of weakly bound ones, near 200 K. The 55 free-energy barriers to desorption from metals were 22% off, mostly too high, which passes, but is no better than guessing one value for all (rev-vdW-DF2 was 30% off, mostly too low, and misses). Without Au and Ag r²SCAN+rVV10's error is 32%, which would miss. The 31 on bare oxides and graphite were 18% off, which passes (rev-vdW-DF2 was 29% off, and misses). The 20 prefactors of desorption were 1.5 decades off, mostly too high, which only just passes, but is no better than guessing one value for all. The 16 free-energy barriers to a first reaction on metals were 26% off, mostly too low, which misses (rev-vdW-DF2 was 26% off, mostly too low, and misses). The 14 free-energy barriers to a layer's decomposition on metals were 51% off, mostly too high, which misses, and is no better than guessing one value for all (rev-vdW-DF2 was 50% off, and misses). The worst was four times too high, in a perfect layer that left its fragments no free site, and 3 more layers gave no value. The 10 chances that a precursor reacts at a collision were 4.2 decades off, too high in 8, which misses, and is no better than guessing one value for all (rev-vdW-DF2 was 4.0 decades off, too high in 8, and misses). About half of those references are our estimates from the dose that saturates a face, whereas the calculation is for its best site. The 12 chances that H₂ or CH₄ reacts at a collision with a metal were 1.6 decades off, too high in 12, which passes (rev-vdW-DF2 was 1.0 decades off, too high in 10, and passes). The 43 full layers' densities were 27% off, which misses. On metals the outcome was right for 42 of 43 molecules that react on heating, and 18 of 27 that leave whole, which misses. Another 5 of its slowest cases hadn't ended. No rate was checked for a precursor of Mo, Ru or Hf, on a native oxide, or for any precursor on a layer. The SiOCH slab may not be in its lowest form. ", "definitions": "Energies are electronic ones, in eV, with no zero-point term. A binding energy, a top and a reaction energy count from the surface and the molecule apart, and are negative where they lie lower. A reaction's top is its highest saddle, or what stands in for one, and its products may lie higher still. Its barrier is that top above the whole molecule's bound state, as it's given. No barrier was searched between that state and the gas or a path's start, so the desorption barrier is taken as the binding's size. A reaction's values are those of the site where its path was followed, and its product may lie lower at another. A table of the fastest reaction's rates takes each method's own fastest at each temperature. But on a layer each reaction's way in from the gas was followed too, and gives the top where it's the harder step. A layer's loss counts from the intact layer, with any co-reactant apart. It's that of one of the better-held molecules, so a weaker one may go sooner, and the last ones later. A method that has no value for it is given r²SCAN+rVV10's in the fates. Those and the uptakes are a freshly dosed layer's, before any co-reactant. A star marks what is bound to the surface, and ·H a molecule or ligand that has taken up a hydrogen.", "rates": {"about": "Rates are by transition-state theory, from each named method's energies on r²SCAN+rVV10's structures, with a value for each temperature. The spread is the range of the methods' logarithms. rev-vdW-DF2 and optB88-vdW are close kin, so their agreement shows little. Gases are ideal, with their translation, rigid rotation, symmetry number and spin. Calculated vibrations are r²SCAN+rVV10's harmonic ones, of the whole molecule and of the surface's light atoms that it engages. A small imaginary one counts as real, and any under 50 cm⁻¹ is raised to that. Estimated vibrations come from a rule of ours, which turns a gas's rigid motions into soft vibrations and is fitted to calculated ones, so their prefactors are only typical ones. On 919 calculated states, most of them outside that fit, it misses the free energy's thermal part by 12% on average (about 13-fold in a rate at 280 °C), and by far more with bulky ligands, so it's shifted to match a like calculated state where there is one. For a bulky precursor that is bonded or reacting on an insulator's layer, that shift instead comes from fits of ours to how tightly its structure is held, made on about 4,000 calculated states. With each face left out in turn, they miss those states' thermal part by 5% on average (about threefold in a rate at 250 °C). They're less sure in the most crowded states, and at a top that is no saddle. On a conductor's layer the same fits are used, and are less sure, since they were made on insulators. They're corrected there by half of their mean miss on the clean face, for that precursor or else for others. Every site is taken to cover 0.2 nm², to match the calculated one, to ignore its neighbours and to trap each molecule that strikes it while it's empty. Desorption follows from that by detailed balance. “At once” marks a constant over kT/h, about 10¹³ s⁻¹, where this theory fails and no spread is given. A reaction's rate is how fast an unreacted site is converted for good, if that were its only reaction. A product can fall back until its by-product leaves, or until a further step uses it up, which is assumed to take a second. Only the time that a site spends unreacted is counted, so a rate can exceed that step's. A layer's group that leaves as a molecule counts as lost only once it's in the gas. An H atom that splits off an arriving molecule on a metal is assumed not to return. The rate includes the wait for a molecule, so it can't exceed the collisions, and methods that all reach that limit may still differ on the barrier. Tunnelling, other conformers and a weakly bound molecule's free gliding are left out, so the spread isn't the whole error. These are single steps on an ideal face, and not rates of growth.", "celsius": [150, 250, 350], "pressures_Pa": {"precursor": 10, "inhibitor": 100, "co-reactant": 100}}, "surfaces": {"Cu(111)": {"is": "bare Cu(111)", "work_function_eV": {"r²SCAN+rVV10": 4.93}}, "SiOCH": {"is": "methylated amorphous SiO₂ (a model of SiOCH), with 2.8 Si–CH₃ and 1.4 OH per nm²", "note": "This is one patch of 1.5 nm² of one glass, whose sites differ from each other and from other patches'. It has strained small rings, and hollows about 5 Å deep. Its methyls are all on top, where a real low-k film also has them inside, and often pores.", "slab's_band_edges_from_the_vacuum_eV": {"r²SCAN+rVV10": {"highest_filled": -7.73, "lowest_empty": -1.43}, "HSE06-D3(BJ)": {"highest_filled": -8.57, "lowest_empty": -1.24}}}}, "precursor_on_the_clean_surfaces": {"Cu(111)": {"cell": "0.88 nm², 64 atoms before the gas, 4×4 k-points and 510 eV", "whole_molecule": {"held_by": "no bond or hydrogen bond, going by distances", "shortest_distances_Å": {"its H to the face's Cu": 2.29}, "bader_charge_of_the_bound_molecule_e": -0.06, "binding_energy_eV": {"r²SCAN+rVV10": -1.11, "rev-vdW-DF2": -0.88, "optB88-vdW": -1.16, "spread": "0.28 eV (25%)"}, "vibrations": "calculated", "desorption": {"log10_prefactor_per_second_at_250_C": 16.8, "log10_rate_constant_per_second": {"r²SCAN+rVV10": [4.1, 6.6, 8.2], "rev-vdW-DF2": [6.8, 8.8, 10.0], "optB88-vdW": [3.6, 6.1, 7.8], "spread": [3.2, 2.7, 2.2]}}}, "fastest_reaction_by_r²SCAN+rVV10_at_250_C": {"equation": "Ru(EtCp)₂ → C₁₄H₁₇Ru* + H*, by C–H scission", "doubts": ["Some of these results are doubtful; see the notes after them."], "sort": "scission of one of its C–H bonds", "lengths_at_its_top_Å": {"C–H, parting": 1.61}, "bader_charge_of_the_gas's_atoms_at_its_end_e": -0.65, "reaction_energy_eV": {"r²SCAN+rVV10": -1.02, "rev-vdW-DF2": -0.47, "optB88-vdW": -0.62, "spread": "0.55 eV (54%)"}, "vibrations": "calculated and estimated", "log10_prefactor_per_second_at_250_C": 12.4, "notes_on_the_results": {"doubts": ["By r²SCAN+rVV10 at 250 °C its H could return within a second, so its rate holds only if that H is carried off.", "On its path the molecule comes near its periodic image, so the values include that contact."]}}, "other_reactions": [{"equation": "Ru(EtCp)₂ → Ru(EtCp)* + EtCp*", "doubts": ["Its top is the highest structure on the lowest way through all that DFT's search calculated, and may be no true saddle.", "Some of these results are doubtful; see the notes after them."], "r²SCAN+rVV10": {"reaction_energy_eV": -0.8}, "notes_on_the_results": {"doubts": ["At 250 °C its product mostly falls back.", "On its path the molecule comes near its periodic image, so the values include that contact."]}}]}, "SiOCH": {"cell": "1.45 nm², 109 atoms before the gas, 1×1 k-points and 540 eV", "whole_molecule": {"held_by": "no bond or hydrogen bond, going by distances", "shortest_distances_Å": {"its C to the face's H": 2.1}, "bader_charge_of_the_bound_molecule_e": 0.03, "binding_energy_eV": {"r²SCAN+rVV10": -0.84, "rev-vdW-DF2": -0.77, "optB88-vdW": -1.1, "HSE06-D3(BJ)": -0.97, "ωB97M-V": -0.9, "spread": "0.33 eV (39%)"}, "vibrations": "calculated", "desorption": {"log10_prefactor_per_second_at_250_C": 17.3, "log10_rate_constant_per_second": {"r²SCAN+rVV10": [8.6, 10.3, 11.4], "rev-vdW-DF2": [9.3, 10.9, 11.9], "optB88-vdW": [5.5, 7.8, 9.3], "HSE06-D3(BJ)": [7.0, 9.0, 10.3], "ωB97M-V": [7.8, 9.6, 10.8], "spread": [3.8, 3.1, 2.6]}}}, "fastest_reaction_by_r²SCAN+rVV10_at_250_C": {"equation": "O–H* + Ru(EtCp)₂ → O–Ru(EtCp)* + EtCpH", "doubts": ["Some of these results are doubtful; see the notes after them."], "sort": "exchange of its EtCp with the face's O–H", "lengths_at_its_top_Å": {"O–H, parting": 1.24, "H–C, forming": 1.35, "Ru–O, forming": 2.17}, "reaction_energy_with_the_by_product_in_the_gas_eV": {"r²SCAN+rVV10": 1.98, "rev-vdW-DF2": 1.89, "optB88-vdW": 1.57, "HSE06-D3(BJ)": 1.96, "ωB97M-V": 2.02, "spread": "0.45 eV (23%)"}, "desorption_barrier_of_the_by_product_eV": {"r²SCAN+rVV10": 1.73, "rev-vdW-DF2": 1.62, "optB88-vdW": 1.71, "HSE06-D3(BJ)": 1.57, "ωB97M-V": 1.57, "spread": "0.16 eV (9%)"}, "vibrations": "calculated", "log10_prefactor_per_second_at_250_C": 12.2, "notes_on_the_results": {"doubts": ["A stretch of its way has no located saddle, and a higher one may lie there."]}}}}, "inhibitor_on_the_clean_surfaces": {"Cu(111)": {"cell": "0.88 nm², 64 atoms before the gas, 4×4 k-points and 540 eV", "whole_molecule": {"held_by": "1 bond between its O and the face's Cu", "shortest_distances_Å": {"its O to the face's Cu": 2.08}, "bader_charge_of_the_bound_molecule_e": -0.03, "binding_energy_eV": {"r²SCAN+rVV10": -0.67, "rev-vdW-DF2": -0.47, "optB88-vdW": -0.52, "spread": "0.20 eV (30%)"}, "vibrations": "calculated", "desorption": {"log10_prefactor_per_second_at_250_C": 16.1, "log10_rate_constant_per_second": {"r²SCAN+rVV10": [9.0, 10.4, 11.3], "rev-vdW-DF2": [11.4, 12.3, 12.9], "optB88-vdW": [10.8, 11.8, 12.5], "spread": [2.4, 1.9, 1.6]}}}, "fastest_reaction_by_r²SCAN+rVV10_at_250_C": {"equation": "AcOH → OAc* + H*, by O–H scission", "doubts": ["Some of these results are doubtful; see the notes after them."], "sort": "scission of its O–H bond", "lengths_at_its_top_Å": {"O–H, parting": 1.51}, "bader_charge_of_the_gas's_atoms_at_its_end_e": -0.95, "vibrations": "calculated", "log10_prefactor_per_second_at_250_C": 13.1, "notes_on_the_results": {"doubts": ["By r²SCAN+rVV10 at 250 °C its H could return within a second, so its rate holds only if that H is carried off."]}}, "other_reactions": [{"equation": "AcOH → C₂H₃O₂* + H*, by C–H scission"}]}, "SiOCH": {"cell": "1.45 nm², 109 atoms before the gas, 1×1 k-points and 540 eV", "doubts": ["Some of these results are doubtful; see the notes after them."], "whole_molecule": {"held_by": "1 hydrogen bond between its O and the face's H and 1 hydrogen bond between its H and the face's O", "shortest_distances_Å": {"its O to the face's H": 1.76, "its H to the face's O": 1.98}, "bader_charge_of_the_bound_molecule_e": 0.01, "binding_energy_eV": {"r²SCAN+rVV10": -0.85, "rev-vdW-DF2": -0.79, "optB88-vdW": -0.95, "HSE06-D3(BJ)": -0.86, "ωB97M-V": -0.85, "spread": "0.16 eV (19%)"}, "vibrations": "calculated", "desorption": {"log10_prefactor_per_second_at_250_C": 17.1, "log10_rate_constant_per_second": {"r²SCAN+rVV10": [8.2, 9.9, 11.1], "rev-vdW-DF2": [8.9, 10.5, 11.5], "optB88-vdW": [7.0, 8.9, 10.2], "HSE06-D3(BJ)": [8.1, 9.9, 11.0], "ωB97M-V": [8.2, 9.9, 11.1], "spread": [1.9, 1.6, 1.3]}}}, "fastest_reaction_by_r²SCAN+rVV10_at_250_C": {"equation": "OH* + AcOH → OAc* + H₂O", "sort": "condensation of its O–H with the face's O–H group", "lengths_at_its_top_Å": {"O–H, parting": 1.18, "Si–O, parting": 1.8, "H–O, forming": 1.21, "Si–O, forming": 1.83}, "reaction_energy_with_the_by_product_in_the_gas_eV": {"r²SCAN+rVV10": 0.08, "rev-vdW-DF2": 0.09, "optB88-vdW": 0.02, "HSE06-D3(BJ)": 0.06, "ωB97M-V": 0.04, "spread": "0.07 eV"}, "desorption_barrier_of_the_by_product_eV": {"r²SCAN+rVV10": 0.4, "rev-vdW-DF2": 0.36, "optB88-vdW": 0.4, "HSE06-D3(BJ)": 0.39, "ωB97M-V": 0.37, "spread": "0.04 eV (10%)"}, "vibrations": "calculated", "log10_prefactor_per_second_at_250_C": 11.6}, "other_reactions": [{"equation": "AcOH → OAc* + H*, by O–H scission, opening one of the face's Si–O bonds", "notes_on_the_results": {"doubts": ["At 250 °C its product mostly falls back."]}}], "notes_on_the_results": {"doubts": ["The search for poses also met a reacted state (AcOH → C₂H₄O₂(CH₃)*, with what it took from the face in brackets) at about -1.0 eV in r²SCAN+rVV10, below the bound molecule and every product on the surface that is given. No path to it is given, so the molecule may be held more firmly than these values and rates suggest."]}}}, "inhibitor_layers": {"Cu(111)": {"form": "a layer of C₂H₃O₂ from AcOH, held by O–Cu bonds (AcOH → C₂H₃O₂* + ½ H₂)", "molecules_in_the_cell": 10, "molecules_per_nm2": 6.7, "height_Å": 4.5, "bonds_to_the_face": {"O–Cu": {"for_each_molecule": 2.2, "mean_Å": 2.01}}, "share_of_the_face_hidden_from_above": 0.97, "widest_opening_from_above_Å": 0.6, "widest_opening_with_one_missing_Å": 2.1, "energy_of_adding_the_first_eV": {"r²SCAN+rVV10": -0.81, "rev-vdW-DF2": -0.52, "optB88-vdW": -0.62, "spread": "0.29 eV (36%)"}, "loss_by_heat": {"equation": "C₂H₃O₂* → C₂H₃O* + O*", "doubts": ["An acid's layer on a metal may also decompose by C–H scission, which wasn't searched, and so may go far sooner than this.", "Some of these results are doubtful; see the notes after them."], "reaction_energy_eV": {"r²SCAN+rVV10": 2.23, "rev-vdW-DF2": 2.28, "optB88-vdW": 2.32, "spread": "0.09 eV (4%)"}, "vibrations": "calculated and estimated", "log10_rate_of_crossing_its_top_per_molecule_per_second": {"r²SCAN+rVV10": [-14.0, -8.8, -5.3], "rev-vdW-DF2": [-14.0, -8.8, -5.3], "optB88-vdW": [-14.5, -9.2, -5.6], "spread": [0.5, 0.4, 0.3]}, "notes_on_the_results": {"doubts": ["By r²SCAN+rVV10 at 250 °C its product mostly falls back, so its rate of crossing is an upper limit on its decomposing by this path.", "In C₂H₃O₂* → C₂H₃O* + O* nothing was followed to the gas. Its products lie where the path ended, which may be far above their lowest places. So the molecule may decompose nearly as fast as it crosses that top.", "At the top of C₂H₃O₂* → CH₃* + CO₂ one of the face's Cu atoms is pulled 3.0 Å out of it. The top's energy includes that, so it isn't the reaction's on a flat face."]}}, "loss_by_H₂": {"equation": "C₂H₃O₂* + H₂ → AcOH + H*", "doubts": ["Some of these results are doubtful; see the notes after them."], "reaction_energy_with_the_by_product_in_the_gas_eV": {"r²SCAN+rVV10": 0.86, "rev-vdW-DF2": 0.68, "optB88-vdW": 0.94, "spread": "0.26 eV (30%)"}, "the_same_with_the_product_settled_to_a_lower_form_which_the_rates_do_not_use_eV": {"r²SCAN+rVV10": 0.64, "rev-vdW-DF2": 0.46, "optB88-vdW": 0.72, "spread": "0.26 eV (41%)"}, "vibrations": "calculated", "log10_rate_per_molecule_per_second": {"r²SCAN+rVV10": [-5.0, -3.4, -2.3], "rev-vdW-DF2": [-5.5, -3.8, -2.6], "optB88-vdW": [-6.1, -4.2, -3.0], "spread": [1.1, 0.8, 0.7]}, "notes_on_the_results": {"doubts": ["A stretch of its way has no located saddle, and a higher one may lie there."]}}}, "SiOCH": {"form": "a layer of C₂H₃O₂ from AcOH, held by O–Si bonds, in place of some of the face's OH (AcOH + OH* → C₂H₃O₂* + H₂O)", "doubts": ["Some of these results are doubtful; see the notes after them."], "molecules_in_the_cell": 1, "molecules_per_nm2": 0.7, "height_Å": 2.2, "bonds_to_the_face": {"O–Si": {"for_each_molecule": 1.0, "mean_Å": 1.66}}, "share_of_the_face_hidden_from_above": 0.12, "widest_opening_from_above_Å": 12.2, "face's_protons_left_in_the_cell": {"O–H": 1}, "energy_of_adding_the_first_eV": {"r²SCAN+rVV10": 0.01, "rev-vdW-DF2": 0.06, "optB88-vdW": -0.03, "HSE06-D3(BJ)": 0.01, "ωB97M-V": -0.04, "spread": "0.10 eV"}, "loss_by_H₂": {"equation": "C₂H₃O₂* + H₂ → AcOH + H*", "reaction_energy_with_the_by_product_in_the_gas_eV": {"r²SCAN+rVV10": 1.08, "rev-vdW-DF2": 0.92, "optB88-vdW": 1.07, "HSE06-D3(BJ)": 0.93, "ωB97M-V": 1.06, "spread": "0.16 eV (15%)"}, "vibrations": "calculated", "log10_rate_per_molecule_per_second": {"r²SCAN+rVV10": [-14.5, -11.2, -8.9], "rev-vdW-DF2": [-13.9, -10.6, -8.4], "optB88-vdW": [-14.7, -11.3, -8.9], "HSE06-D3(BJ)": [-14.0, -10.7, -8.5], "ωB97M-V": [-16.7, -12.9, -10.3], "spread": [2.8, 2.3, 1.9]}}, "notes_on_the_results": {"doubts": ["The layer that we call full hides 12% of the face, not counting the face's own groups, and has an opening 12.2 Å wide. Molecules in another form might fill that."]}}}, "precursor_on_a_full_layer": {"Cu(111)": {"cell": "1.48 nm², with 178 atoms in the slab and its layer, 2×2 k-points and a cutoff of 540 eV", "not_searched": ["The products of scission of its Ru–EtCp bond didn't keep their bonds as DFT relaxed them.", "The products of scission of one of its C–H bonds didn't keep their bonds as DFT relaxed them."], "whole_molecule": {"held_by": "no bond or hydrogen bond, going by distances", "shortest_distances_Å": {"its C to an inhibitor's H": 2.47}, "height_of_its_Ru_above_the_undisturbed_layer's_highest_heavy_atom_Å": 3.2, "bader_charge_of_the_bound_molecule_e": 0.02, "binding_energy_eV": {"r²SCAN+rVV10": -0.52, "rev-vdW-DF2": -0.4, "optB88-vdW": -0.66, "spread": "0.26 eV (50%)"}, "vibrations": "estimated", "desorption": {"log10_rate_constant_per_second": {"r²SCAN+rVV10": ["at once", "at once", "at once"], "rev-vdW-DF2": ["at once", "at once", "at once"], "optB88-vdW": [11.7, 13.0, "at once"]}}}}, "SiOCH": {"cell": "1.45 nm², with 114 atoms in the slab and its layer, 1×1 k-points and a cutoff of 540 eV", "whole_molecule": {"held_by": "no bond or hydrogen bond, going by distances", "shortest_distances_Å": {"its H to the face's O": 2.48}, "height_of_its_Ru_above_the_undisturbed_layer's_highest_heavy_atom_Å": 1.3, "bader_charge_of_the_bound_molecule_e": 0.02, "binding_energy_eV": {"r²SCAN+rVV10": -0.69, "rev-vdW-DF2": -0.62, "optB88-vdW": -0.95, "HSE06-D3(BJ)": -0.8, "ωB97M-V": -0.79, "spread": "0.33 eV (48%)"}, "vibrations": "estimated", "desorption": {"log10_prefactor_per_second_at_250_C": 18.2, "log10_rate_constant_per_second": {"r²SCAN+rVV10": [11.4, 12.7, "at once"], "rev-vdW-DF2": [12.2, "at once", "at once"], "optB88-vdW": [8.3, 10.2, 11.5], "HSE06-D3(BJ)": [10.0, 11.6, 12.7], "ωB97M-V": [10.2, 11.7, 12.8], "spread": [3.9, null, null]}}}, "fastest_reaction_by_r²SCAN+rVV10_at_250_C": {"equation": "O–H* + Ru(EtCp)₂ → O–Ru(EtCp)* + EtCpH", "sort": "exchange of its EtCp with the face's O–H", "lengths_at_its_top_Å": {"O–H, parting": 1.24, "H–C, forming": 1.36, "Ru–O, forming": 2.15}, "reaction_energy_with_the_by_product_in_the_gas_eV": {"r²SCAN+rVV10": 2.5, "rev-vdW-DF2": 2.48, "optB88-vdW": 2.11, "HSE06-D3(BJ)": 2.48, "ωB97M-V": 2.49, "spread": "0.39 eV (16%)"}, "desorption_barrier_of_the_by_product_eV": {"r²SCAN+rVV10": 1.55, "rev-vdW-DF2": 1.48, "optB88-vdW": 1.63, "HSE06-D3(BJ)": 1.36, "ωB97M-V": 1.36, "spread": "0.27 eV (17%)"}, "vibrations": "estimated", "log10_prefactor_per_second_at_250_C": 13.0}}}, "precursor_on_a_layer_with_one_molecule_missing": {"Cu(111)": {"cell": "1.48 nm², with 171 atoms in the slab and its layer, 2×2 k-points and a cutoff of 540 eV", "not_searched": ["The products of an attack at the O that anchors the inhibitor, with a ligand going to the face's Cu didn't keep their bonds as DFT relaxed them."], "whole_molecule": {"held_by": "no bond or hydrogen bond, going by distances", "shortest_distances_Å": {"its C to an inhibitor's H": 2.47}, "height_of_its_Ru_above_the_undisturbed_layer's_highest_heavy_atom_Å": 2.6, "bader_charge_of_the_bound_molecule_e": 0.02, "binding_energy_eV": {"r²SCAN+rVV10": -0.74, "rev-vdW-DF2": -0.59, "optB88-vdW": -0.88, "spread": "0.29 eV (39%)"}, "vibrations": "estimated", "desorption": {"log10_prefactor_per_second_at_250_C": 18.2, "log10_rate_constant_per_second": {"r²SCAN+rVV10": [10.7, 12.2, "at once"], "rev-vdW-DF2": [12.5, "at once", "at once"], "optB88-vdW": [9.0, 10.8, 12.0], "spread": [3.5, null, null]}}}, "fastest_reaction_by_r²SCAN+rVV10_at_250_C": {"equation": "Ru(EtCp)₂ → C₁₄H₁₇Ru* + H*, by C–H scission", "doubts": ["Some of these results are doubtful; see the notes after them."], "sort": "scission of one of its C–H bonds", "lengths_at_its_top_Å": {"C–H, parting": 1.92}, "reaction_energy_eV": {"r²SCAN+rVV10": 0.49, "rev-vdW-DF2": 0.95, "optB88-vdW": 0.72, "spread": "0.46 eV (94%)"}, "vibrations": "estimated", "log10_prefactor_per_second_at_250_C": 12.7, "notes_on_the_results": {"doubts": ["By r²SCAN+rVV10 at 250 °C its H could return within a second, so its rate holds only if that H is carried off.", "Its saddle wasn't followed down to the reactants and the products.", "The search moved inhibitors by up to 2.1 Å across the face, and the energies include that. No barrier to those moves was calculated, so the layer may block more than this shows."]}}, "other_reactions": [{"equation": "Ru(EtCp)₂ → Ru(EtCp)* + EtCp*", "doubts": ["Some of these results are doubtful; see the notes after them."], "r²SCAN+rVV10": {"reaction_energy_eV": 1.67}, "notes_on_the_results": {"doubts": ["At 250 °C its product mostly falls back.", "Its saddle wasn't followed down to the reactants and the products.", "Its product has a C₇H₉ with no bond to the face or the layer. Whether that would stay wasn't calculated.", "The search moved inhibitors by up to 4.5 Å across the face, and the energies include that. No barrier to those moves was calculated, so the layer may block more than this shows."]}}]}, "SiOCH": "The cell holds one molecule, so this is the clean surface."}, "comparison": {"about": "These are calculated steps on ideal slabs, and no forecast of whether or where a film grows, even where the methods agree. A rule that we built on such steps called 22 of 50 published cases of selective deposition rightly (44%), where always saying “no selectivity” gets 25. What follows comes from the same states as the rates above. The precursor's uptake is how often an empty site gains it for at least a second. Where the bound molecule stays that long, every collision is assumed to count, less any that a calculated saddle before that state turns back. Otherwise it's the collisions times the chance of its likeliest reaction that leaves its central atom there. It has a range where a product can fall back or carry that atom off, or where the whole molecule, if it ignored its neighbours, would fill most sites but leaves within a second, as the further step that uses that state up takes a second or no time. Where r²SCAN+rVV10 has a by-product leave within that second, its calculated exit is the further step, and gives no range. By our own criterion the inhibitor stays where a lone molecule takes the layer's form within 100 s at 100 Pa, and then can't return to the gas within a second. A form that loses an H to a metal, or an acidic one to a bare metallic nitride's N or a metal's adsorbed O (whose hop to the metal is assumed), stays instead unless it's over 0.2 eV uphill in free energy, with that H adsorbed or gone as H₂ at 0.1 Pa, and always where we lack the H's energy. The layer is then taken to be complete, unless heat removes one of its molecules, or takes one over the top of a scission on a metal (other than a β hydrogen's), within a second, which may only thin it, and the precursor then has no rate. Nor has it where a form that wouldn't last crosses such a top, or loses one of two fragments other than H, sooner than it returns to the gas. Otherwise, where no form stays the surface is taken to be clean, though a few molecules may still break there, and where only another form does, whose layer wasn't calculated, the precursor has no rate. A layer is full by our own cut-off on what a further molecule gains, and a missing molecule's site is as it was before the inhibitor came. Further bonds, cross-links and reactions of a molecule's leftover ligands are left out, and only a few sorts of loss were searched. A form that has given off a by-product is assumed not to return, though on a hydroxylated oxide it might, by taking a neighbouring OH's proton.", "the_inhibitor's_fate": {"Cu(111)": {"note": "These leave out a possible way of decomposing, which wasn't searched.", "r²SCAN+rVV10": ["stays", "stays", "stays"], "rev-vdW-DF2": ["stays", "stays", "stays but may not fill its layer"], "optB88-vdW": ["stays", "stays", "stays"]}, "SiOCH": {"note": "These leave out its decomposition, which has no calculated rate.", "r²SCAN+rVV10": ["stays", "stays", "stays"], "rev-vdW-DF2": ["stays", "stays", "stays"], "optB88-vdW": ["stays", "stays", "stays"], "HSE06-D3(BJ)": ["stays", "stays", "stays"], "ωB97M-V": ["stays", "stays", "stays"]}}, "log10_of_the_precursor's_uptake_on_Cu(111)_over_that_on_SiOCH": {"without the inhibitor": {"r²SCAN+rVV10": ["16.4 to 22.8", 15.8, 12.6], "rev-vdW-DF2": ["12.1 to 15.0", 11.2, 8.9], "optB88-vdW": ["9.4 to 18.1", 9.8, 7.6], "spread": [7.8, 6.0, 5.0]}}, "at_250_C": {"the inhibitor": "By r²SCAN+rVV10, on Cu(111) the inhibitor stays, and on SiOCH it stays. On Cu(111) the layer's form lasts only if the H that it loses is carried off. On Cu(111) the layer may decompose far sooner than calculated, by a scission that wasn't searched. On SiOCH the layer that we call full hides only 12% of the face, not counting any groups of the face's own. On SiOCH no rate is given for the layer's loss by heat.", "without the inhibitor": "By r²SCAN+rVV10, on Cu(111) the precursor is taken up by reacting (Ru(EtCp)₂ → C₁₄H₁₇Ru* + H*, by C–H scission), at about 10^1 s⁻¹. On Cu(111) that holds only if the H that it loses doesn't return. On SiOCH the precursor is taken up by reacting (O–H* + Ru(EtCp)₂ → O–Ru(EtCp)* + EtCpH), at under 10^-10 s⁻¹. On SiOCH part of that reaction's way has no calculated top, so the rate may be too high. Its calculated uptake is at least tenfold faster on Cu(111) by all 3 methods."}}, "run_times": {"about": "Measured hours of all the calculations that this pair draws on, most of which other records share. A card is a GPU.", "programs": ["dft", "dft", "PET-MAD-S 1.6.0", "dft-python", "simple-dftd3 1.7"], "r²SCAN+rVV10": {"core_hours": 1569.53, "card_hours": 0.04}, "rev-vdW-DF2": {"core_hours": 192.22}, "optB88-vdW": {"core_hours": 187.87}, "HSE06-D3(BJ)": {"core_hours": 1.26, "card_hours": 0.15}, "ωB97M-V": {"core_hours": 6.27, "card_hours": 0.33}, "searches, and other runs": {"core_hours": 711.54, "card_hours": 0.29}}}